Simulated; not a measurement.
{"formula": "LaTi2Al20", "space_group": "Fd-3m", "property": "relaxed structure and ground state", "method": {"name": "BLYP", "program": "dft", "in_general": "The crystal is relaxed with density functional theory in a plane-wave PAW code, using BLYP, a GGA functional, with spin. DFT starts from a learned potential's guess (PET-MAD or PET-OMat) where that lies near the starting structure, and from the starting structure too where the guess goes far. A few collinear magnetic orders are tried wherever a moment survives, and the relaxation keeps the starting symmetry unless such an order lowers it. All this is at 0 K, for perfectly ordered crystals, without zero-point energy, spin–orbit coupling, a Hubbard U or long-range dispersion forces."}, "structure": {"origin_choice": 2, "cell": {"a": 14.979}, "sites": [["La", "8a", 0.125, 0.125, 0.125], ["Ti", "16d", 0.5, 0.5, 0.5], ["Al", "16c", 0, 0, 0], ["Al", "48f", 0.486, 0.125, 0.125], ["Al", "96g", 0.0592, 0.0592, 0.3252]], "relaxed_in": "BLYP", "starting_structure": "a measured one from the Crystallography Open Database", "before_relaxation": {"space_group": "Fd-3m", "origin_choice": 2, "cell": {"a": 14.771}, "sites": [["La", "8a", 0.125, 0.125, 0.125], ["Ti", "16d", 0.5, 0.5, 0.5], ["Al", "16c", 0, 0, 0], ["Al", "48f", 0.4871, 0.125, 0.125], ["Al", "96g", 0.0591, 0.0591, 0.3256]]}}, "values": {"volume_Å3_per_atom": 18.26, "density_g_per_cm3": 3.06, "formation_energy_eV_per_atom": -0.267, "band_gap_eV": 0.0, "magnetic_order": "none"}, "measured": ["Measured at 298 K: a = 14.771 Å (Kangas et al., Journal of Solid State Chemistry, 2012; COD 1562862). The relaxed volume is 4.3% larger. In the measured cell, the relaxed fractional coordinates put every atom within 0.02 Å of its measured place."], "notes_on_the_results": {"notes": ["Relaxed LaTi₂Al₂₀: space group Fd-3m, 46 atoms in the primitive cell, 18.26 Å³ per atom, 3.06 g/cm³", "Neighbours: La has 16 Al (4 at 3.24 and 12 at 3.31 Å). Ti has 12 Al (6 at 2.66 and 6 at 2.90 Å) [icosahedron]. Al1 has 12 Al at 3.20 Å and 2 La at 3.24 Å. Al2 has 2 Ti at 2.66 Å and 10 Al (2 at 2.78 and 8 at 2.94 Å). Al3 has 10 Al at 2.78 to 3.20 Å, 1 Ti at 2.90 Å and 1 La at 3.31 Å.", "Formation energy: −0.267 eV per atom, from double hcp La (space group P6_3/mmc), hcp Ti (space group P6_3/mmc) and fcc Al (space group Fm-3m).", "Magnetism: no moments survive from a start with parallel spins.", "Band gap (BLYP): none, so it is a metal. The density of states at the Fermi level, averaged over about 0.1 eV, is 0.33 per eV per atom."]}, "run_times": {"this_calculation": ["The learned potential PET-MAD, first guess at the structure, which DFT may not use (46 atoms): 7 s on 4 vCPUs (AMD EPYC).", "BLYP single point, 2 runs (46 atoms): 15 s (4×4×4 k-mesh, light settings) and 40 s (16 k-points, spin-polarised) on 4 vCPUs (AMD EPYC).", "BLYP single point, 2 runs (46 atoms): 6 s (5×5×5 k-mesh) and 8 s (4×4×4 k-mesh, spin-polarised, light settings) on 16 vCPUs (AMD EPYC).", "BLYP relaxation (46 atoms, 4×4×4 k-mesh, 5 steps): 14 s on 16 vCPUs (AMD EPYC).", "BLYP single point with band energies (46 atoms, 4×4×4 k-mesh, bands at 32 k-points): 12 s on 16 vCPUs (AMD EPYC).", "Together these used 15 vCPU-minutes."]}}